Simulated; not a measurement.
{"formula": "Na3Np2PuSe6", "space_group": "C2/m", "property": "Mössbauer parameters", "of": {"nucleus": "237Np"}, "method": {"name": "r²SCAN+rVV10", "program": "dft", "known_error": "In our tests its isomer shifts missed 6 measured ones by 6 mm/s on average, of a range of 92."}, "notes": ["The parameters are for atoms at rest. They are calculated with harder PAW data than usual. Velocities are for the γ ray of 59.54 keV. The coupling is eQVzz, for the ground level's tabulated quadrupole moment Q of +3886 mb (Stone, IAEA, INDC(NDS)-0833, 2021).", "The isomer shift is against NpAl₂, from the density at the nucleus by a straight line that is fitted to the measured shifts of 6 sites. So few sites, of which only one is in a metal, make the known error itself unsure. The one of Np(VI) was missed by 16 mm/s when it was left out of the fit. We haven't compared this nucleus's calculated couplings with measured ones.", "Spin–orbit coupling is left out, which can move the gradients at and beside Np and Pu. In our tests it moved some heavy elements' by next to nothing, and Bi's in Bi₂Se₃ by over half.", "The gradients are those of the magnetic state, whose order, uneven filling of the orbitals or slight distortion can give a site a gradient or an asymmetry that the structure's symmetry forbids.", "The remaining notes are on the crystal's structure and ground state.", "A partly filled 5f shell has several states in r²SCAN, and a calculation can end in one that is up to 0.1 eV per atom above the lowest, with another gap and another ranking of the magnetic orders.", "The ground state's moments on neptunium and plutonium are the spins alone, without the orbital moments that spin–orbit coupling brings. The real moments on neptunium and plutonium, and their order, may be quite different, or they may vanish.", "r²SCAN puts the filled 5f levels of neptunium and plutonium too high and the empty ones too low, so the real gap may be much wider than r²SCAN's.", "r²SCAN+rVV10 can choose the wrong magnetic order, or give one to a crystal that really has none."], "caution": "The crystal's structure or ground state is in some doubt; see the notes after the results.", "structure": {"cell": {"a": 7.334, "b": 12.683, "c": 7.259, "beta": 109.71}, "sites": [["Na", "2a", 0, 0, 0], ["Na", "4g", 0, 0.333, 0], ["Np", "4h", 0, 0.1665, 0.5], ["Pu", "2d", 0, 0.5, 0.5], ["Se", "4i", 0.2462, 0, 0.7381], ["Se", "8j", 0.2453, 0.3336, 0.7375]], "relaxed_in": "r²SCAN+rVV10", "starting_structure": "a calculated one from the Alexandria database"}, "values": {"sites": {"Np": {"isomer_shift_mm_per_s": 22, "quadrupole_coupling_mm_per_s": null}}}, "ground_state": {"method": "r²SCAN+rVV10", "program": "dft", "energy_above_hull_meV_per_atom": 0, "magnetic_order": "ferromagnetic", "kind_of_order_is_decided_in_this_method": false}, "notes_on_the_results": {"notes": ["At Np the calculation gives a quadrupole coupling eQVzz of +17.99 mm/s, from Vzz = +9.19 at 58° to its shortest bond (to Se) and η = 0.06, with Vzz in 10²¹ V/m².", "No quadrupole coupling is given as a value, since the f shell may be partly filled, and this calculation can't be relied on for which of its orbitals are filled.", "No hyperfine field is given, since at Np it usually comes mostly from the 5f electrons' orbital moment, which needs spin–orbit coupling.", "The remaining notes are on the crystal's structure and ground state.", "The magnetic order is undecided, since the lowest states are too close to rank with confidence."]}, "run_times": {"this_property": ["r²SCAN+rVV10 single point with electric field gradients (12 atoms, 150 k-points, spin-polarised, 800 eV cutoff): 16 min on 32 vCPUs (Intel Xeon)."]}}